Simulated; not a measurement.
{"material": "amorphous Si₀.₉Al₀.₁O₀.₇₈N₀.₇₈ on 4H-SiC", "family": "amorphous insulators on GaN and silicon carbide", "design": {"channel": "4H-SiC", "host": "Si", "guest": "Al", "share": 0.1, "nitrogen": 0.5}, "what": "one periodic stack of amorphous Si₀.₉Al₀.₁O₀.₇₈N₀.₇₈ and 4H-SiC(0001), with two interfaces", "formula": "Al5C120H24N43O43Si164", "method": "Quenched from the melt with the learned potential PET-MAD, and partly relaxed in r²SCAN with the channel's inner planes held. The barriers use this stack's line-up, HSE06 edges for the channel, and dielectric-dependent PBE0 edges for the vibrating glass. The channel is two mirrored halves, whose backs are capped with hydrogen and face each other across a gap.", "check_against_measurements": {"summary": "Barriers for holes were compared with 18 photoemission values from three groups, mostly of simple oxides on GaN. A change of insulator within one group's values was 0.63 eV off, against 1.03 eV for predicting no change, but among the metal oxides alone it was hardly better than predicting no change. Barriers for electrons failed the same check (1.6 eV off, no better than no change), and oxynitrides, the interface's own dipole and the other properties are unchecked.", "properties": {"barrier for holes": {"bar": "missed, with an error in a change of 0.63 eV, where 0.5 was allowed and predicting no change gives 1.03", "least_change_taken_as_resolved": "0.65 eV"}}, "failed": {"barrier for electrons": "an error in a change of 1.63 eV, against a bar of 0.50 and 1.60 for predicting no change"}}, "known_limit": "Against 12 measured cases on GaN and SiC, ten of this method's conduction edges were within about 0.8 eV, as often high as low. MgO's was about 3 eV too low, and that of an oxide of Al and Ti 1.5 eV too high. So a change in the barrier for electrons between insulators was no better than predicting none.", "caveats": ["By our own rule, a cell is partly crystallised if its cations' strongest Bragg peak is over half a perfect crystal's. Glassy ones have 0.15 to 0.4 of it, and some lie between.", "The hybrid's gaps of these glasses can miss those of real films by about 2 eV either way. Silica's is 9.9 eV against a measured 8.9 (Afanas'ev and Stesmans, 2000), and MgO's barriers on GaN are 2.3 eV for holes and 0.1 for electrons, against a measured 1.2 and 2.8 (Supardan and colleagues, 2019)."], "against_photoemission": "This very pair wasn't compared. In the check's SiO₂ on 4H-SiC, the insulator's conduction edge over the channel's valence edge is 0.13 eV above one group's measured value, and the barrier for holes is 0.88 eV above one group's measured value. Nitrogen moves the valence edge, and this design may miss by another amount.", "quench_ps": 13.8, "partly_crystallised": false, "strongest_bragg_peak_of_the_cations": 0.236, "barriers_ev": {"electrons": 1.938, "holes": 1.197}, "r2scan_gap_at_one_k_point_ev": 0.894, "largest_force_left_ev_angstrom": 0.026, "structure_from_learned_potential": {"lattice_angstrom": [[9.228, 5.328, 0.0], [-9.228, 5.328, 0.0], [0.0, 0.0, 46.998]], "sites_fractional": [["Si", 0.9941, 0.5017, 0.5814], ["Si", 0.1724, 0.8335, 0.5844], ["Si", 0.0034, 0.0056, 0.5832], ["Si", 0.1704, 0.3355, 0.5809], ["Si", 0.3263, 0.6666, 0.5825], ["Si", 0.3357, 0.1693, 0.5808], ["Si", 0.5034, 0.5085, 0.5839], ["Si", 0.6597, 0.8399, 0.5837], ["Si", 0.5042, 0.0067, 0.5808], ["Si", 0.6642, 0.3344, 0.581], ["Si", 0.8289, 0.6652, 0.587], ["Si", 0.8348, 0.1718, 0.584], ["C", 0.1632, 0.6673, 0.5689], ["C", 0.3335, 0.0013, 0.5691], ["C", 0.1679, 0.1687, 0.5684], ["C", 0.3356, 0.504, 0.5696], ["C", 0.4946, 0.8342, 0.569], ["C", 0.4995, 0.3396, 0.569], ["C", 0.6696, 0.6743, 0.5718], ["C", 0.8332, 0.0018, 0.5709], ["C", 0.6706, 0.1718, 0.568], ["C", 0.8286, 0.5037, 0.5693], ["C", 0.0003, 0.8329, 0.5732], ["C", 0.0031, 0.3374, 0.57], ["Si", 0.1664, 0.6672, 0.5292], ["Si", 0.3329, 0.9996, 0.5291], ["Si", 0.1668, 0.1669, 0.5287], ["Si", 0.334, 0.5008, 0.5293], ["Si", 0.4989, 0.8333, 0.5292], ["Si", 0.4998, 0.3348, 0.5291], ["Si", 0.668, 0.6681, 0.5303], ["Si", 0.833, 1.0, 0.5301], ["Si", 0.6677, 0.1676, 0.5288], ["Si", 0.8322, 0.5011, 0.5294], ["Si", 0.9995, 0.8324, 0.5307], ["Si", 0.0004, 0.3339, 0.5295], ["C", 0.1667, 0.5, 0.5162], ["C", 0.3333, 0.8333, 0.5162], ["C", 0.1667, 1.0, 0.5162], ["C", 0.3333, 0.3333, 0.5162], ["C", 0.5, 0.6667, 0.5162], ["C", 0.5, 0.1667, 0.5162], ["C", 0.6667, 0.5, 0.5162], ["C", 0.8333, 0.8333, 0.5162], ["C", 0.6667, 1.0, 0.5162], ["C", 0.8333, 0.3333, 0.5162], ["C", 0.0, 0.6667, 0.5162], ["C", 0.0, 0.1667, 0.5162], ["Si", 0.1667, 0.5, 0.4759], ["Si", 0.3333, 0.8333, 0.4759], ["Si", 0.1667, 1.0, 0.4759], ["Si", 0.3333, 0.3333, 0.4759], ["Si", 0.5, 0.6667, 0.4759], ["Si", 0.5, 0.1667, 0.4759], ["Si", 0.6667, 0.5, 0.4759], ["Si", 0.8333, 0.8333, 0.4759], ["Si", 0.6667, 1.0, 0.4759], ["Si", 0.8333, 0.3333, 0.4759], ["Si", 0.0, 0.6667, 0.4759], ["Si", 0.0, 0.1667, 0.4759], ["C", 0.1667, 0.6667, 0.4625], ["C", 0.3333, 0.0, 0.4625], ["C", 0.1667, 0.1667, 0.4625], ["C", 0.3333, 0.5, 0.4625], ["C", 0.5, 0.8333, 0.4625], ["C", 0.5, 0.3333, 0.4625], ["C", 0.6667, 0.6667, 0.4625], ["C", 0.8333, 0.0, 0.4625], ["C", 0.6667, 0.1667, 0.4625], ["C", 0.8333, 0.5, 0.4625], ["C", 0.0, 0.8333, 0.4625], ["C", 0.0, 0.3333, 0.4625], ["Si", 0.1667, 0.6667, 0.4224], ["Si", 0.3333, 0.0, 0.4224], ["Si", 0.1667, 0.1667, 0.4224], ["Si", 0.3333, 0.5, 0.4224], ["Si", 0.5, 0.8333, 0.4224], ["Si", 0.5, 0.3333, 0.4224], ["Si", 0.6667, 0.6667, 0.4224], ["Si", 0.8333, 0.0, 0.4224], ["Si", 0.6667, 0.1667, 0.4224], ["Si", 0.8333, 0.5, 0.4224], ["Si", 0.0, 0.8333, 0.4224], ["Si", 0.0, 0.3333, 0.4224], ["C", 1.0, 0.5, 0.4091], ["C", 0.1667, 0.8333, 0.4091], ["C", 0.0, 0.0, 0.4091], ["C", 0.1667, 0.3333, 0.4091], ["C", 0.3333, 0.6667, 0.4091], ["C", 0.3333, 0.1667, 0.4091], ["C", 0.5, 0.5, 0.4091], ["C", 0.6667, 0.8333, 0.4091], ["C", 0.5, 1.0, 0.4091], ["C", 0.6667, 0.3333, 0.4091], ["C", 0.8333, 0.6667, 0.4091], ["C", 0.8333, 0.1667, 0.4091], ["Si", 1.0, 0.5, 0.3688], ["Si", 0.1667, 0.8333, 0.3688], ["Si", 0.0, 0.0, 0.3688], ["Si", 0.1667, 0.3333, 0.3688], ["Si", 0.3333, 0.6667, 0.3688], ["Si", 0.3333, 0.1667, 0.3688], ["Si", 0.5, 0.5, 0.3688], ["Si", 0.6667, 0.8333, 0.3688], ["Si", 0.5, 1.0, 0.3688], ["Si", 0.6667, 0.3333, 0.3688], ["Si", 0.8333, 0.6667, 0.3688], ["Si", 0.8333, 0.1667, 0.3688], ["C", 0.1667, 0.6667, 0.3554], ["C", 0.3333, 0.0, 0.3554], ["C", 0.1667, 0.1667, 0.3554], ["C", 0.3333, 0.5, 0.3554], ["C", 0.5, 0.8333, 0.3554], ["C", 0.5, 0.3333, 0.3554], ["C", 0.6667, 0.6667, 0.3554], ["C", 0.8333, 0.0, 0.3554], ["C", 0.6667, 0.1667, 0.3554], ["C", 0.8333, 0.5, 0.3554], ["C", 0.0, 0.8333, 0.3554], ["C", 0.0, 0.3333, 0.3554], ["H", 0.1667, 0.6667, 0.3326], ["H", 0.3333, 0.0, 0.3326], ["H", 0.1667, 0.1667, 0.3326], ["H", 0.3333, 0.5, 0.3326], ["H", 0.5, 0.8333, 0.3326], ["H", 0.5, 0.3333, 0.3326], ["H", 0.6667, 0.6667, 0.3326], ["H", 0.8333, 0.0, 0.3326], ["H", 0.6667, 0.1667, 0.3326], ["H", 0.8333, 0.5, 0.3326], ["H", 0.0, 0.8333, 0.3326], ["H", 0.0, 0.3333, 0.3326], ["Si", 0.0052, 0.5063, 0.0002], ["Si", 0.1697, 0.8384, 0.0012], ["Si", 0.0021, 0.0084, 0.9988], ["Si", 0.1708, 0.3379, 0.0015], ["Si", 0.3344, 0.6712, 0.9997], ["Si", 0.3372, 0.1733, 0.0007], ["Si", 0.5088, 0.5021, 0.9979], ["Si", 0.6634, 0.8297, 0.9991], ["Si", 0.5087, 0.0025, 0.9964], ["Si", 0.6677, 0.3302, 0.9982], ["Si", 0.8356, 0.6719, 0.9991], ["Si", 0.8374, 0.1722, 0.001], ["C", 0.1694, 0.6703, 0.0146], ["C", 0.3402, 0.0049, 0.0118], ["C", 0.1682, 0.169, 0.0139], ["C", 0.3399, 0.5046, 0.0117], ["C", 0.5014, 0.8356, 0.013], ["C", 0.505, 0.3372, 0.0137], ["C", 0.6693, 0.6686, 0.0134], ["C", 0.8325, 0.0009, 0.0122], ["C", 0.6699, 0.1673, 0.0129], ["C", 0.8352, 0.5027, 0.0117], ["C", 0.0017, 0.8399, 0.0123], ["C", 0.0029, 0.3381, 0.014], ["Si", 0.1673, 0.6672, 0.054], ["Si", 0.3356, 0.001, 0.0529], ["Si", 0.1668, 0.1666, 0.0538], ["Si", 0.3353, 0.5011, 0.053], ["Si", 0.5003, 0.8341, 0.0531], ["Si", 0.5013, 0.3346, 0.0534], ["Si", 0.6665, 0.6665, 0.0534], ["Si", 0.8327, 0.9996, 0.0532], ["Si", 0.6666, 0.1663, 0.0532], ["Si", 0.8331, 0.5003, 0.0528], ["Si", 0.9999, 0.8347, 0.0532], ["Si", 0.0002, 0.3343, 0.054], ["C", 0.1667, 0.5, 0.0669], ["C", 0.3333, 0.8333, 0.0669], ["C", 0.1667, 1.0, 0.0669], ["C", 0.3333, 0.3333, 0.0669], ["C", 0.5, 0.6667, 0.0669], ["C", 0.5, 0.1667, 0.0669], ["C", 0.6667, 0.5, 0.0669], ["C", 0.8333, 0.8333, 0.0669], ["C", 0.6667, 1.0, 0.0669], ["C", 0.8333, 0.3333, 0.0669], ["C", 0.0, 0.6667, 0.0669], ["C", 0.0, 0.1667, 0.0669], ["Si", 0.1667, 0.5, 0.1071], ["Si", 0.3333, 0.8333, 0.1071], ["Si", 0.1667, 1.0, 0.1071], ["Si", 0.3333, 0.3333, 0.1071], ["Si", 0.5, 0.6667, 0.1071], ["Si", 0.5, 0.1667, 0.1071], ["Si", 0.6667, 0.5, 0.1071], ["Si", 0.8333, 0.8333, 0.1071], ["Si", 0.6667, 1.0, 0.1071], ["Si", 0.8333, 0.3333, 0.1071], ["Si", 0.0, 0.6667, 0.1071], ["Si", 0.0, 0.1667, 0.1071], ["C", 0.1667, 0.6667, 0.1206], ["C", 0.3333, 0.0, 0.1206], ["C", 0.1667, 0.1667, 0.1206], ["C", 0.3333, 0.5, 0.1206], ["C", 0.5, 0.8333, 0.1206], ["C", 0.5, 0.3333, 0.1206], ["C", 0.6667, 0.6667, 0.1206], ["C", 0.8333, 0.0, 0.1206], ["C", 0.6667, 0.1667, 0.1206], ["C", 0.8333, 0.5, 0.1206], ["C", 0.0, 0.8333, 0.1206], ["C", 0.0, 0.3333, 0.1206], ["Si", 0.1667, 0.6667, 0.1607], ["Si", 0.3333, 0.0, 0.1607], ["Si", 0.1667, 0.1667, 0.1607], ["Si", 0.3333, 0.5, 0.1607], ["Si", 0.5, 0.8333, 0.1607], ["Si", 0.5, 0.3333, 0.1607], ["Si", 0.6667, 0.6667, 0.1607], ["Si", 0.8333, 0.0, 0.1607], ["Si", 0.6667, 0.1667, 0.1607], ["Si", 0.8333, 0.5, 0.1607], ["Si", 0.0, 0.8333, 0.1607], ["Si", 0.0, 0.3333, 0.1607], ["C", 1.0, 0.5, 0.174], ["C", 0.1667, 0.8333, 0.174], ["C", 0.0, 0.0, 0.174], ["C", 0.1667, 0.3333, 0.174], ["C", 0.3333, 0.6667, 0.174], ["C", 0.3333, 0.1667, 0.174], ["C", 0.5, 0.5, 0.174], ["C", 0.6667, 0.8333, 0.174], ["C", 0.5, 1.0, 0.174], ["C", 0.6667, 0.3333, 0.174], ["C", 0.8333, 0.6667, 0.174], ["C", 0.8333, 0.1667, 0.174], ["Si", 1.0, 0.5, 0.2143], ["Si", 0.1667, 0.8333, 0.2143], ["Si", 0.0, 0.0, 0.2143], ["Si", 0.1667, 0.3333, 0.2143], ["Si", 0.3333, 0.6667, 0.2143], ["Si", 0.3333, 0.1667, 0.2143], ["Si", 0.5, 0.5, 0.2143], ["Si", 0.6667, 0.8333, 0.2143], ["Si", 0.5, 1.0, 0.2143], ["Si", 0.6667, 0.3333, 0.2143], ["Si", 0.8333, 0.6667, 0.2143], ["Si", 0.8333, 0.1667, 0.2143], ["C", 0.1667, 0.6667, 0.2277], ["C", 0.3333, 0.0, 0.2277], ["C", 0.1667, 0.1667, 0.2277], ["C", 0.3333, 0.5, 0.2277], ["C", 0.5, 0.8333, 0.2277], ["C", 0.5, 0.3333, 0.2277], ["C", 0.6667, 0.6667, 0.2277], ["C", 0.8333, 0.0, 0.2277], ["C", 0.6667, 0.1667, 0.2277], ["C", 0.8333, 0.5, 0.2277], ["C", 0.0, 0.8333, 0.2277], ["C", 0.0, 0.3333, 0.2277], ["H", 0.1667, 0.6667, 0.2505], ["H", 0.3333, 0.0, 0.2505], ["H", 0.1667, 0.1667, 0.2505], ["H", 0.3333, 0.5, 0.2505], ["H", 0.5, 0.8333, 0.2505], ["H", 0.5, 0.3333, 0.2505], ["H", 0.6667, 0.6667, 0.2505], ["H", 0.8333, 0.0, 0.2505], ["H", 0.6667, 0.1667, 0.2505], ["H", 0.8333, 0.5, 0.2505], ["H", 0.0, 0.8333, 0.2505], ["H", 0.0, 0.3333, 0.2505], ["N", 0.0503, 0.4495, 0.8112], ["Si", 0.6864, 0.8719, 0.9046], ["Si", 0.1927, 0.1671, 0.632], ["N", 0.6328, 0.7926, 0.9622], ["N", 0.1732, 0.1766, 0.6666], ["O", 0.0005, 0.0426, 0.9639], ["O", 0.9813, 0.7417, 0.8864], ["O", 0.2214, 0.2197, 0.8861], ["O", 0.0074, 0.2928, 0.7607], ["O", 0.5897, 0.8674, 0.7137], ["O", 0.1524, 0.7034, 0.9201], ["O", 0.9679, 0.5046, 0.6153], ["Si", 0.1041, 0.4246, 0.7385], ["N", 0.9777, 0.4558, 0.719], ["Si", 0.6453, 0.6008, 0.6457], ["N", 0.4611, 0.6437, 0.8533], ["O", 0.2375, 0.482, 0.8929], ["Si", 0.8086, 0.3475, 0.7341], ["O", 0.2314, 0.978, 0.8979], ["Si", 0.403, 0.4967, 0.832], ["Si", 0.641, 0.7622, 0.846], ["O", 0.1899, 0.8169, 0.6191], ["N", 0.4601, 0.1975, 0.8681], ["Si", 0.9813, 0.462, 0.6818], ["N", 0.0026, 0.1499, 0.8091], ["Si", 0.905, 0.4736, 0.7988], ["N", 0.3267, 0.6918, 0.9625], ["Si", 0.1558, 0.8012, 0.8931], ["Si", 0.6459, 0.3541, 0.6783], ["Si", 0.3769, 0.537, 0.7671], ["O", 0.6518, 0.3338, 0.7151], ["Si", 0.3114, 0.3293, 0.7341], ["Si", 0.6077, 0.3081, 0.8936], ["O", 0.2328, 0.3773, 0.8345], ["N", 0.5124, 0.4182, 0.8308], ["Al", 0.8659, 0.9525, 0.8086], ["Si", 0.4758, 0.1889, 0.7284], ["O", 0.6262, 0.8479, 0.6179], ["O", 0.1923, 0.9458, 0.7738], ["O", 0.7763, 0.181, 0.8049], ["O", 0.4255, 0.5696, 0.7993], ["Si", 0.2431, 0.734, 0.6427], ["O", 0.5918, 0.4629, 0.6676], ["N", 0.577, 0.9881, 0.7691], ["N", 0.5017, 0.5344, 0.6209], ["O", 0.2083, 0.3341, 0.6174], ["N", 0.4678, 0.2695, 0.917], ["N", 0.6693, 0.8535, 0.8143], ["Si", 0.855, 0.1707, 0.6522], ["O", 0.9433, 0.7859, 0.748], ["O", 0.8334, 0.8867, 0.7064], ["N", 0.219, 0.2184, 0.7642], ["Si", 0.6792, 0.6684, 0.9482], ["N", 0.755, 0.6899, 0.8497], ["O", 0.3465, 0.2001, 0.9664], ["Si", 0.6892, 0.5063, 0.8444], ["Si", 0.8031, 0.6693, 0.8858], ["N", 0.822, 0.4435, 0.6682], ["O", 0.3023, 0.4894, 0.6649], ["Si", 0.4936, 0.8195, 0.9493], ["O", 0.0958, 0.0138, 0.7161], ["N", 0.5173, 0.0293, 0.617], ["N", 0.3611, 0.2295, 0.7115], ["Si", 0.4191, 0.0028, 0.6806], ["N", 0.4549, 0.4859, 0.7442], ["Si", 0.7193, 0.1692, 0.7725], ["O", 0.6369, 0.3197, 0.6157], ["Si", 0.6975, 0.8691, 0.6884], ["N", 0.5367, 0.9915, 0.9597], ["O", 0.4988, 0.7876, 0.9132], ["N", 0.5383, 0.4962, 0.9603], ["N", 0.1845, 0.3575, 0.7175], ["O", 0.8259, 0.6883, 0.9642], ["O", 0.0401, 0.2376, 0.9197], ["O", 0.699, 0.8851, 0.8703], ["Si", 0.8066, 0.1806, 0.8862], ["N", 0.8393, 0.1787, 0.6188], ["N", 0.7272, 0.73, 0.9126], ["Si", 0.055, 0.3049, 0.831], ["Si", 0.3369, 0.5103, 0.6323], ["Si", 0.9452, 0.9225, 0.7326], ["Al", 0.6915, 0.16, 0.9408], ["Si", 0.5907, 0.997, 0.7327], ["O", 0.2572, 0.982, 0.6778], ["N", 0.7584, 0.048, 0.9128], ["N", 0.7924, 0.3654, 0.7694], ["N", 0.3011, 0.6399, 0.6193], ["O", 0.0312, 0.531, 0.9654], ["N", 0.7834, 0.4293, 0.8267], ["Si", 0.9164, 0.5682, 0.6415], ["Si", 0.5031, 0.3178, 0.9515], ["O", 0.9286, 0.0194, 0.7582], ["N", 0.0825, 0.6269, 0.662], ["N", 0.7021, 0.482, 0.8804], ["N", 0.9879, 0.261, 0.8668], ["N", 0.9844, 0.3092, 0.6706], ["Si", 0.1753, 0.6144, 0.7934], ["Si", 0.0469, 0.1763, 0.7741], ["O", 0.3008, 0.1469, 0.8138], ["N", 0.7474, 0.1654, 0.7352], ["N", 0.8086, 0.637, 0.6261], ["N", 0.7158, 0.0092, 0.6651], ["Si", 0.1332, 0.3093, 0.8909], ["Al", 0.1614, 0.3318, 0.6801], ["Si", 0.0122, 0.1931, 0.9522], ["O", 0.1606, 0.8226, 0.9667], ["N", 0.2308, 0.5598, 0.7612], ["Si", 0.217, 0.0958, 0.6925], ["O", 0.9455, 0.8489, 0.8019], ["N", 0.5327, 0.1789, 0.6653], ["O", 0.8591, 0.1894, 0.9645], ["Al", 0.5155, 0.857, 0.7987], ["N", 0.4091, 0.859, 0.6605], ["O", 0.4472, 0.1811, 0.7623], ["Si", 0.4443, 0.232, 0.8338], ["Si", 0.165, 0.6836, 0.9532], ["Si", 0.0278, 0.8052, 0.7791], ["N", 0.3413, 0.1666, 0.6181], ["Si", 0.5726, 0.9353, 0.6392], ["Si", 0.7073, 0.239, 0.8293], ["O", 0.7121, 0.1525, 0.8563], ["O", 0.2547, 0.7603, 0.8726], ["O", 0.5455, 0.1785, 0.8171], ["O", 0.1518, 0.3278, 0.9671], ["N", 0.0318, 0.6486, 0.7867], ["Al", 0.344, 0.6617, 0.8821], ["Si", 0.2892, 0.1193, 0.7798], ["Si", 0.3287, 0.1559, 0.894], ["O", 0.3274, 0.7545, 0.8027], ["N", 0.4678, 0.0335, 0.7157], ["Si", 0.5014, 0.1733, 0.6297], ["N", 0.6457, 0.2977, 0.9625], ["O", 0.6538, 0.7306, 0.6666], ["O", 0.0425, 0.0415, 0.6174], ["N", 0.7304, 0.2639, 0.9058]]}, "structure_after_r2scan": {"lattice_angstrom": [[9.228, 5.328, 0.0], [-9.228, 5.328, 0.0], [0.0, 0.0, 46.998]], "sites_fractional": [["Si", 0.9921, 0.4975, 0.5819], ["Si", 0.17, 0.829, 0.5848], ["Si", 0.0016, 0.0016, 0.5834], ["Si", 0.1684, 0.3314, 0.5811], ["Si", 0.3242, 0.662, 0.5829], ["Si", 0.3339, 0.1651, 0.5812], ["Si", 0.5013, 0.5037, 0.5842], ["Si", 0.6582, 0.8357, 0.584], ["Si", 0.5022, 0.0021, 0.5813], ["Si", 0.662, 0.3298, 0.5815], ["Si", 0.827, 0.6608, 0.5875], ["Si", 0.8324, 0.1672, 0.5845], ["C", 0.1613, 0.6634, 0.5692], ["C", 0.3317, 0.9974, 0.5694], ["C", 0.1664, 0.1653, 0.5686], ["C", 0.3337, 0.5, 0.5698], ["C", 0.4931, 0.8302, 0.5693], ["C", 0.498, 0.3358, 0.5692], ["C", 0.6677, 0.6704, 0.572], ["C", 0.8318, 0.9982, 0.571], ["C", 0.6686, 0.1678, 0.5684], ["C", 0.8268, 0.4994, 0.5697], ["C", 0.9989, 0.8296, 0.5735], ["C", 0.0012, 0.3336, 0.5705], ["Si", 0.166, 0.6665, 0.5294], ["Si", 0.3327, 0.9989, 0.5293], ["Si", 0.1667, 0.1664, 0.5288], ["Si", 0.3337, 0.5002, 0.5294], ["Si", 0.4985, 0.8327, 0.5293], ["Si", 0.4996, 0.3342, 0.5293], ["Si", 0.6678, 0.6675, 0.5305], ["Si", 0.8327, 0.9993, 0.5302], ["Si", 0.6676, 0.167, 0.5291], ["Si", 0.8317, 0.5004, 0.5296], ["Si", 0.9992, 0.8316, 0.5308], ["Si", 0.0001, 0.3333, 0.5297], ["C", 0.1667, 0.5, 0.5162], ["C", 0.3333, 0.8333, 0.5162], ["C", 0.1667, 1.0, 0.5162], ["C", 0.3333, 0.3333, 0.5162], ["C", 0.5, 0.6667, 0.5162], ["C", 0.5, 0.1667, 0.5162], ["C", 0.6667, 0.5, 0.5162], ["C", 0.8333, 0.8333, 0.5162], ["C", 0.6667, 1.0, 0.5162], ["C", 0.8333, 0.3333, 0.5162], ["C", 0.0, 0.6667, 0.5162], ["C", 0.0, 0.1667, 0.5162], ["Si", 0.1667, 0.5, 0.4759], ["Si", 0.3333, 0.8333, 0.4759], ["Si", 0.1667, 1.0, 0.4759], ["Si", 0.3333, 0.3333, 0.4759], ["Si", 0.5, 0.6667, 0.4759], ["Si", 0.5, 0.1667, 0.4759], ["Si", 0.6667, 0.5, 0.4759], ["Si", 0.8333, 0.8333, 0.4759], ["Si", 0.6667, 1.0, 0.4759], ["Si", 0.8333, 0.3333, 0.4759], ["Si", 0.0, 0.6667, 0.4759], ["Si", 0.0, 0.1667, 0.4759], ["C", 0.1667, 0.6667, 0.4625], ["C", 0.3333, 0.0, 0.4625], ["C", 0.1667, 0.1667, 0.4625], ["C", 0.3333, 0.5, 0.4625], ["C", 0.5, 0.8333, 0.4625], ["C", 0.5, 0.3333, 0.4625], ["C", 0.6667, 0.6667, 0.4625], ["C", 0.8333, 0.0, 0.4625], ["C", 0.6667, 0.1667, 0.4625], ["C", 0.8333, 0.5, 0.4625], ["C", 0.0, 0.8333, 0.4625], ["C", 0.0, 0.3333, 0.4625], ["Si", 0.1667, 0.6667, 0.4224], ["Si", 0.3333, 0.0, 0.4224], ["Si", 0.1667, 0.1667, 0.4224], ["Si", 0.3333, 0.5, 0.4224], ["Si", 0.5, 0.8333, 0.4224], ["Si", 0.5, 0.3333, 0.4224], ["Si", 0.6667, 0.6667, 0.4224], ["Si", 0.8333, 0.0, 0.4224], ["Si", 0.6667, 0.1667, 0.4224], ["Si", 0.8333, 0.5, 0.4224], ["Si", 0.0, 0.8333, 0.4224], ["Si", 0.0, 0.3333, 0.4224], ["C", 1.0, 0.5, 0.4091], ["C", 0.1667, 0.8333, 0.4091], ["C", 0.0, 0.0, 0.4091], ["C", 0.1667, 0.3333, 0.4091], ["C", 0.3333, 0.6667, 0.4091], ["C", 0.3333, 0.1667, 0.4091], ["C", 0.5, 0.5, 0.4091], ["C", 0.6667, 0.8333, 0.4091], ["C", 0.5, 1.0, 0.4091], ["C", 0.6667, 0.3333, 0.4091], ["C", 0.8333, 0.6667, 0.4091], ["C", 0.8333, 0.1667, 0.4091], ["Si", 1.0, 0.5, 0.3688], ["Si", 0.1667, 0.8333, 0.3688], ["Si", 0.0, 0.0, 0.3688], ["Si", 0.1667, 0.3333, 0.3688], ["Si", 0.3333, 0.6667, 0.3688], ["Si", 0.3333, 0.1667, 0.3688], ["Si", 0.5, 0.5, 0.3688], ["Si", 0.6667, 0.8333, 0.3688], ["Si", 0.5, 1.0, 0.3688], ["Si", 0.6667, 0.3333, 0.3688], ["Si", 0.8333, 0.6667, 0.3688], ["Si", 0.8333, 0.1667, 0.3688], ["C", 0.1667, 0.6667, 0.3554], ["C", 0.3333, 0.0, 0.3554], ["C", 0.1667, 0.1667, 0.3554], ["C", 0.3333, 0.5, 0.3554], ["C", 0.5, 0.8333, 0.3554], ["C", 0.5, 0.3333, 0.3554], ["C", 0.6667, 0.6667, 0.3554], ["C", 0.8333, 0.0, 0.3554], ["C", 0.6667, 0.1667, 0.3554], ["C", 0.8333, 0.5, 0.3554], ["C", 0.0, 0.8333, 0.3554], ["C", 0.0, 0.3333, 0.3554], ["H", 0.1667, 0.6667, 0.3326], ["H", 0.3333, 0.0, 0.3326], ["H", 0.1667, 0.1667, 0.3326], ["H", 0.3333, 0.5, 0.3326], ["H", 0.5, 0.8333, 0.3326], ["H", 0.5, 0.3333, 0.3326], ["H", 0.6667, 0.6667, 0.3326], ["H", 0.8333, 0.0, 0.3326], ["H", 0.6667, 0.1667, 0.3326], ["H", 0.8333, 0.5, 0.3326], ["H", 0.0, 0.8333, 0.3326], ["H", 0.0, 0.3333, 0.3326], ["Si", 0.0035, 0.5035, 0.0007], ["Si", 0.1678, 0.8354, 0.0013], ["Si", 0.0007, 0.0053, 0.9993], ["Si", 0.1682, 0.3344, 0.0016], ["Si", 0.3327, 0.6682, 0.0001], ["Si", 0.3351, 0.1702, 0.0011], ["Si", 0.5066, 0.4977, 0.9983], ["Si", 0.662, 0.8261, 0.9994], ["Si", 0.5066, 0.9986, 0.9968], ["Si", 0.6661, 0.3267, 0.9985], ["Si", 0.834, 0.6689, 0.9995], ["Si", 0.8359, 0.169, 0.0013], ["C", 0.168, 0.6681, 0.0148], ["C", 0.3381, 0.002, 0.0119], ["C", 0.167, 0.1667, 0.0142], ["C", 0.3378, 0.5014, 0.0118], ["C", 0.5003, 0.8325, 0.0133], ["C", 0.5034, 0.3338, 0.014], ["C", 0.6677, 0.6653, 0.0137], ["C", 0.8309, 0.998, 0.0124], ["C", 0.6688, 0.1643, 0.0131], ["C", 0.8335, 0.5, 0.0118], ["C", 0.0006, 0.8373, 0.0125], ["C", 0.0013, 0.3357, 0.0142], ["Si", 0.1671, 0.6668, 0.0541], ["Si", 0.3352, 0.0004, 0.0528], ["Si", 0.1665, 0.1662, 0.0538], ["Si", 0.3349, 0.5005, 0.0529], ["Si", 0.5, 0.8335, 0.0532], ["Si", 0.5011, 0.3341, 0.0535], ["Si", 0.6663, 0.6659, 0.0534], ["Si", 0.8322, 0.9989, 0.0532], ["Si", 0.6665, 0.1657, 0.0532], ["Si", 0.8327, 0.4997, 0.0528], ["Si", 0.9997, 0.8343, 0.0532], ["Si", 0.9998, 0.3339, 0.0539], ["C", 0.1667, 0.5, 0.0669], ["C", 0.3333, 0.8333, 0.0669], ["C", 0.1667, 1.0, 0.0669], ["C", 0.3333, 0.3333, 0.0669], ["C", 0.5, 0.6667, 0.0669], ["C", 0.5, 0.1667, 0.0669], ["C", 0.6667, 0.5, 0.0669], ["C", 0.8333, 0.8333, 0.0669], ["C", 0.6667, 1.0, 0.0669], ["C", 0.8333, 0.3333, 0.0669], ["C", 0.0, 0.6667, 0.0669], ["C", 0.0, 0.1667, 0.0669], ["Si", 0.1667, 0.5, 0.1071], ["Si", 0.3333, 0.8333, 0.1071], ["Si", 0.1667, 1.0, 0.1071], ["Si", 0.3333, 0.3333, 0.1071], ["Si", 0.5, 0.6667, 0.1071], ["Si", 0.5, 0.1667, 0.1071], ["Si", 0.6667, 0.5, 0.1071], ["Si", 0.8333, 0.8333, 0.1071], ["Si", 0.6667, 1.0, 0.1071], ["Si", 0.8333, 0.3333, 0.1071], ["Si", 0.0, 0.6667, 0.1071], ["Si", 0.0, 0.1667, 0.1071], ["C", 0.1667, 0.6667, 0.1206], ["C", 0.3333, 0.0, 0.1206], ["C", 0.1667, 0.1667, 0.1206], ["C", 0.3333, 0.5, 0.1206], ["C", 0.5, 0.8333, 0.1206], ["C", 0.5, 0.3333, 0.1206], ["C", 0.6667, 0.6667, 0.1206], ["C", 0.8333, 0.0, 0.1206], ["C", 0.6667, 0.1667, 0.1206], ["C", 0.8333, 0.5, 0.1206], ["C", 0.0, 0.8333, 0.1206], ["C", 0.0, 0.3333, 0.1206], ["Si", 0.1667, 0.6667, 0.1607], ["Si", 0.3333, 0.0, 0.1607], ["Si", 0.1667, 0.1667, 0.1607], ["Si", 0.3333, 0.5, 0.1607], ["Si", 0.5, 0.8333, 0.1607], ["Si", 0.5, 0.3333, 0.1607], ["Si", 0.6667, 0.6667, 0.1607], ["Si", 0.8333, 0.0, 0.1607], ["Si", 0.6667, 0.1667, 0.1607], ["Si", 0.8333, 0.5, 0.1607], ["Si", 0.0, 0.8333, 0.1607], ["Si", 0.0, 0.3333, 0.1607], ["C", 1.0, 0.5, 0.174], ["C", 0.1667, 0.8333, 0.174], ["C", 0.0, 0.0, 0.174], ["C", 0.1667, 0.3333, 0.174], ["C", 0.3333, 0.6667, 0.174], ["C", 0.3333, 0.1667, 0.174], ["C", 0.5, 0.5, 0.174], ["C", 0.6667, 0.8333, 0.174], ["C", 0.5, 1.0, 0.174], ["C", 0.6667, 0.3333, 0.174], ["C", 0.8333, 0.6667, 0.174], ["C", 0.8333, 0.1667, 0.174], ["Si", 1.0, 0.5, 0.2143], ["Si", 0.1667, 0.8333, 0.2143], ["Si", 0.0, 0.0, 0.2143], ["Si", 0.1667, 0.3333, 0.2143], ["Si", 0.3333, 0.6667, 0.2143], ["Si", 0.3333, 0.1667, 0.2143], ["Si", 0.5, 0.5, 0.2143], ["Si", 0.6667, 0.8333, 0.2143], ["Si", 0.5, 1.0, 0.2143], ["Si", 0.6667, 0.3333, 0.2143], ["Si", 0.8333, 0.6667, 0.2143], ["Si", 0.8333, 0.1667, 0.2143], ["C", 0.1667, 0.6667, 0.2277], ["C", 0.3333, 0.0, 0.2277], ["C", 0.1667, 0.1667, 0.2277], ["C", 0.3333, 0.5, 0.2277], ["C", 0.5, 0.8333, 0.2277], ["C", 0.5, 0.3333, 0.2277], ["C", 0.6667, 0.6667, 0.2277], ["C", 0.8333, 0.0, 0.2277], ["C", 0.6667, 0.1667, 0.2277], ["C", 0.8333, 0.5, 0.2277], ["C", 0.0, 0.8333, 0.2277], ["C", 0.0, 0.3333, 0.2277], ["H", 0.1667, 0.6667, 0.2505], ["H", 0.3333, 0.0, 0.2505], ["H", 0.1667, 0.1667, 0.2505], ["H", 0.3333, 0.5, 0.2505], ["H", 0.5, 0.8333, 0.2505], ["H", 0.5, 0.3333, 0.2505], ["H", 0.6667, 0.6667, 0.2505], ["H", 0.8333, 0.0, 0.2505], ["H", 0.6667, 0.1667, 0.2505], ["H", 0.8333, 0.5, 0.2505], ["H", 0.0, 0.8333, 0.2505], ["H", 0.0, 0.3333, 0.2505], ["N", 0.0433, 0.4323, 0.8116], ["Si", 0.68, 0.8588, 0.9044], ["Si", 0.1892, 0.1594, 0.6322], ["N", 0.6278, 0.7835, 0.9627], ["N", 0.1685, 0.1663, 0.6668], ["O", 0.9981, 0.0378, 0.9645], ["O", 0.9741, 0.7285, 0.8866], ["O", 0.2141, 0.2049, 0.8872], ["O", 0.0007, 0.2746, 0.7607], ["O", 0.5799, 0.8504, 0.7139], ["O", 0.1463, 0.6928, 0.9203], ["O", 0.9646, 0.4968, 0.6158], ["Si", 0.0971, 0.4077, 0.7388], ["N", 0.9712, 0.4405, 0.7196], ["Si", 0.6401, 0.59, 0.646], ["N", 0.4527, 0.6262, 0.8535], ["O", 0.2314, 0.4689, 0.8932], ["Si", 0.8015, 0.3312, 0.7345], ["O", 0.2259, 0.9645, 0.8985], ["Si", 0.3947, 0.478, 0.8325], ["Si", 0.6324, 0.7458, 0.8459], ["O", 0.1856, 0.8099, 0.6196], ["N", 0.4529, 0.1831, 0.8685], ["Si", 0.9765, 0.4521, 0.6824], ["N", 0.9942, 0.1306, 0.8093], ["Si", 0.8974, 0.4558, 0.7993], ["N", 0.3241, 0.6883, 0.9631], ["Si", 0.1488, 0.788, 0.893], ["Si", 0.6407, 0.343, 0.6788], ["Si", 0.3701, 0.5208, 0.7674], ["O", 0.6448, 0.3194, 0.7154], ["Si", 0.3035, 0.312, 0.7347], ["Si", 0.6019, 0.2939, 0.8938], ["O", 0.225, 0.3573, 0.8354], ["N", 0.505, 0.4009, 0.8315], ["Al", 0.8573, 0.9326, 0.808], ["Si", 0.4677, 0.1724, 0.7287], ["O", 0.6237, 0.8404, 0.6183], ["O", 0.1854, 0.9269, 0.7744], ["O", 0.7677, 0.1632, 0.805], ["O", 0.4142, 0.5478, 0.7997], ["Si", 0.2385, 0.7255, 0.6429], ["O", 0.5881, 0.4532, 0.6682], ["N", 0.5681, 0.9705, 0.7693], ["N", 0.4973, 0.526, 0.6213], ["O", 0.2054, 0.3276, 0.6177], ["N", 0.4623, 0.2552, 0.9175], ["N", 0.6609, 0.8365, 0.8142], ["Si", 0.851, 0.1603, 0.6527], ["O", 0.9378, 0.7688, 0.7477], ["O", 0.8215, 0.8656, 0.7072], ["N", 0.2099, 0.1983, 0.7644], ["Si", 0.6752, 0.6604, 0.9486], ["N", 0.7464, 0.6743, 0.8502], ["O", 0.3436, 0.1972, 0.967], ["Si", 0.6825, 0.4907, 0.8447], ["Si", 0.7955, 0.6553, 0.886], ["N", 0.8177, 0.434, 0.6689], ["O", 0.2983, 0.4804, 0.6653], ["Si", 0.4912, 0.813, 0.9494], ["O", 0.0852, 0.9993, 0.7157], ["N", 0.5122, 0.021, 0.6176], ["N", 0.3527, 0.2124, 0.7121], ["Si", 0.4127, 0.9909, 0.6808], ["N", 0.4474, 0.4658, 0.7453], ["Si", 0.7093, 0.1525, 0.7727], ["O", 0.6327, 0.3117, 0.6162], ["Si", 0.6891, 0.8544, 0.6888], ["N", 0.5358, 0.9844, 0.9604], ["O", 0.4941, 0.7771, 0.9136], ["N", 0.5372, 0.489, 0.9609], ["N", 0.1786, 0.3422, 0.7178], ["O", 0.823, 0.684, 0.9647], ["O", 0.0345, 0.2296, 0.9199], ["O", 0.6886, 0.8687, 0.8701], ["Si", 0.7996, 0.1649, 0.8867], ["N", 0.8294, 0.1667, 0.6194], ["N", 0.7209, 0.7178, 0.9128], ["Si", 0.0475, 0.2862, 0.8312], ["Si", 0.3334, 0.5032, 0.6327], ["Si", 0.9368, 0.9045, 0.7328], ["Al", 0.6864, 0.1515, 0.9415], ["Si", 0.582, 0.9808, 0.7329], ["O", 0.2504, 0.9687, 0.678], ["N", 0.7555, 0.0336, 0.9131], ["N", 0.7854, 0.3486, 0.7698], ["N", 0.2965, 0.6315, 0.6197], ["O", 0.0289, 0.5267, 0.966], ["N", 0.7756, 0.4109, 0.8272], ["Si", 0.912, 0.5587, 0.6421], ["Si", 0.4997, 0.3107, 0.9516], ["O", 0.9187, 0.9992, 0.7587], ["N", 0.0779, 0.6178, 0.6625], ["N", 0.6962, 0.4677, 0.8808], ["N", 0.9811, 0.2453, 0.867], ["N", 0.9805, 0.2996, 0.6709], ["Si", 0.1673, 0.5957, 0.7936], ["Si", 0.0386, 0.1577, 0.7743], ["O", 0.2934, 0.1288, 0.814], ["N", 0.7376, 0.149, 0.7355], ["N", 0.8047, 0.6288, 0.6269], ["N", 0.7118, 0.9978, 0.6659], ["Si", 0.1271, 0.2961, 0.8908], ["Al", 0.1583, 0.3221, 0.6804], ["Si", 0.0082, 0.1864, 0.9522], ["O", 0.158, 0.8166, 0.9669], ["N", 0.2231, 0.542, 0.7616], ["Si", 0.2092, 0.082, 0.6926], ["O", 0.9362, 0.8277, 0.8019], ["N", 0.5278, 0.1688, 0.6658], ["O", 0.8559, 0.1837, 0.9648], ["Al", 0.5068, 0.8419, 0.7992], ["N", 0.405, 0.8491, 0.6606], ["O", 0.4402, 0.1642, 0.7626], ["Si", 0.4369, 0.2146, 0.834], ["Si", 0.1625, 0.6777, 0.9534], ["Si", 0.0204, 0.7863, 0.7791], ["N", 0.3382, 0.1604, 0.6186], ["Si", 0.5698, 0.9279, 0.6394], ["Si", 0.6996, 0.221, 0.8296], ["O", 0.7047, 0.1369, 0.8569], ["O", 0.2471, 0.746, 0.8726], ["O", 0.5371, 0.1587, 0.8178], ["O", 0.1464, 0.3214, 0.9673], ["N", 0.0245, 0.6306, 0.7872], ["Al", 0.3362, 0.647, 0.8816], ["Si", 0.2812, 0.1008, 0.78], ["Si", 0.323, 0.1425, 0.8945], ["O", 0.3189, 0.7353, 0.8034], ["N", 0.4597, 0.0178, 0.7158], ["Si", 0.4973, 0.1651, 0.6301], ["N", 0.6407, 0.2894, 0.963], ["O", 0.6429, 0.7165, 0.667], ["O", 0.0385, 0.0358, 0.6177], ["N", 0.7236, 0.2488, 0.9063]]}, "definitions": "The barrier for holes is the channel's valence edge less the insulator's, and that for electrons is the insulator's conduction edge less the channel's. By our own rule, the glass's valence edge passes over one filled level for every 20 anions, which in oxides usually puts it 0.2 to 0.7 eV under the highest, and with nitrogen can put it further. Its conduction edge passes over up to as many empty levels that are spread over fewer than ten atoms.", "run_times": ["r²SCAN and HSE06 on the channel's crystal (8 atoms): 8 s on 16 vCPUs (Intel Xeon).", "melt, quench and vibrations of the glass with PET-MAD, 6 runs (128 atoms): 2,176 to 3,354 s each on 4 vCPUs (AMD EPYC).", "r²SCAN relaxation of the glass in the DFT code, 6 runs (128 atoms): 141 to 323 s each on 16 vCPUs (Intel Xeon).", "levels of the glass in the DFT code, once with HSE06 and twice with dielectric-dependent PBE0, 6 runs (128 atoms): 265 to 355 s each on 16 vCPUs (Intel Xeon).", "melt and quench of the insulator on the channel with PET-MAD, 10 runs (303 atoms): 710 to 3,395 s each on 16 vCPUs (AMD EPYC, Intel Xeon).", "r²SCAN relaxation of the stack in the DFT code, 10 runs (399 atoms): 198 to 511 s each on 16 vCPUs (Intel Xeon)."]}